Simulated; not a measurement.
{"formula": "Cu4Au4Al3", "space_group": "I4/mmm", "property": "relaxed structure and formation energy", "method": {"name": "r²SCAN", "program": "our DFT code", "known_error": "On alloys and other crystals with few anions or none in our tests, it missed measured formation enthalpies by 0.05 eV per atom and volumes by 1.5% on average. Its competing phases and elements may have used any of our builds. Put on one zero, their energies agreed within 0.13 meV per atom in nine of ten, but about one magnetic run in fifty ended in another state."}, "notes": ["The values with spin–orbit coupling rest on a further run, with no atom moved. All the others leave it out. In our tests on six compounds, our DFT code and VASP differed by 0.01 eV per atom on average in the coupling's effect on the formation energy.", "The hull is built from a list of measured and predicted phases of these elements, in the same method. Most of those were relaxed by a learned potential and then loosely by DFT, which in a few left the potential's cell as it was.", "In our tests the cohesive energies of 22 transition metals missed by 0.4 eV per atom on average, and a compound carries its elements' errors in proportion.", "The states at the Fermi level are averaged over about 0.1 eV.", "A label such as Cu1 counts that element's sites, in the structure's order.", "The formation energy is relative to fcc Cu, fcc Au and fcc Al.", "Our list of phases has no other structure of this formula, so none was compared."], "values": {"formation_energy_eV_per_atom": -0.237, "energy_above_hull_meV_per_atom": 31, "cohesive_energy_eV_per_atom": 3.88, "band_gap_eV": 0.0, "states_at_fermi_level_per_eV_per_atom": 0.26, "unenhanced_sommerfeld_coefficient_mJ_per_K2_per_mol_of_atoms": 0.61, "density_g_per_cm3": 11.78, "volume_Å3_per_atom": 14.39, "magnetic_order": "none", "formation_energy_with_spin_orbit_eV_per_atom": -0.255, "band_gap_with_spin_orbit_eV": 0.0, "states_at_fermi_level_with_spin_orbit_per_eV_per_atom": 0.25, "dimensions_of_bonding": 3, "is_polar": false, "nearest_neighbours_Å": {"Cu–Cu": 2.55, "Cu–Al": 2.62, "Au–Al": 2.66, "Cu–Au": 2.66}, "neighbours": {"Cu1": "5 Al (4 at 2.62 and 1 at 2.88 Å) and 5 Au (1 at 2.68 and 4 at 2.69 Å)", "Cu2": "4 Cu at 2.55 Å, 5 Au (1 at 2.66 and 4 at 2.73 Å) and 1 Al at 2.90 Å", "Au1": "4 Al at 2.66 Å and 6 Cu (1 at 2.66, 1 at 2.68 and 4 at 2.73 Å)", "Au2": "4 Cu at 2.69 Å, 5 Al (4 at 2.70 and 1 at 2.72 Å) and 1 Au at 2.90 Å", "Al1": "8 Au at 2.70 Å and 2 Cu at 2.88 Å", "Al2": "5 Cu (4 at 2.62 and 1 at 2.90 Å) and 5 Au (4 at 2.66 and 1 at 2.72 Å)"}, "shortest_distances_of_other_pairs_Å": {"Al–Al": 3.22}, "lowest_mixture_of_other_formulas": [{"formula": "Cu2AuAl", "space_group": "Pmmn", "share_of_atoms": 0.675, "formation_energy_eV_per_atom": -0.245, "structure_is_by_analogy": true}, {"formula": "CuAu4Al2", "space_group": "R-3m", "share_of_atoms": 0.182, "formation_energy_eV_per_atom": -0.293, "structure_is_from": "Alexandria"}, {"formula": "Au7Al4", "space_group": "P2_1/m", "share_of_atoms": 0.143, "formation_energy_eV_per_atom": -0.349, "structure_is_from": "our own calculations"}], "energy_above_that_mixture_meV_per_atom": 31}, "structure": {"cell": {"a": 3.217, "c": 30.595}, "sites": [["Cu", "4e", 0, 0, 0.0942], ["Cu", "4e", 0, 0, 0.2688], ["Au", "4e", 0, 0, 0.1817], ["Au", "4e", 0, 0, 0.4525], ["Al", "2a", 0, 0, 0], ["Al", "4e", 0, 0, 0.3636]], "relaxed_in": "r²SCAN", "before_relaxation": {"source": "a calculated one from the Alexandria database", "space_group": "Immm", "cell": {"a": 3.128, "b": 3.38, "c": 30.999}, "sites": [["Cu", "4i", 0, 0, 0.0943], ["Cu", "4i", 0, 0, 0.2687], ["Au", "4i", 0, 0, 0.1813], ["Au", "4i", 0, 0, 0.4527], ["Al", "2a", 0, 0, 0], ["Al", "4i", 0, 0, 0.3638]]}}, "notes_on_the_results": {"notes": ["DFT reaches this structure both by itself and after a learned potential has taken the relaxation's first steps. No distortion of lower symmetry was looked for, except any that an order of spins or orbitals brings, so the crystal may be unstable against one.", "The crystal's relaxation began in space group Immm with 11 atoms in the primitive cell, and ended within 0.03 Å of the higher symmetry of space group I4/mmm.", "No lower state came from starting with parallel spins."]}, "run_times": {"relaxation_and_ground_state": ["The learned potential PET-MAD, first guess at the structure, which DFT may not use (11 atoms): 13 s on 4 vCPUs (AMD EPYC).", "Our DFT code, r²SCAN single point, 8 runs (11 atoms): from 13 s (240 k-points, light settings) to 26 s (240 k-points, spin-polarised, light settings) on 4 vCPUs (AMD EPYC), summing to 2.5 min.", "Our DFT code, r²SCAN relaxation, 5 runs (11 atoms): from 9 s (144 k-points, 5 steps) to 25 s (576 k-points, 7 steps) on 16 vCPUs (AMD EPYC), summing to 92 s.", "Our DFT code, r²SCAN single point with band energies (11 atoms, 288 k-points, bands at 270 k-points): 17 s on 16 vCPUs (AMD EPYC).", "Our DFT code, r²SCAN single point with density of states (11 atoms, 121 k-points, 968-point k-mesh for the density of states): 12 s on 16 vCPUs (AMD EPYC).", "Our DFT code, r²SCAN+SOC single point with density of states (11 atoms, 121 k-points, 968-point k-mesh for the density of states): 36 s on 16 vCPUs (AMD EPYC).", "Together these used 53 vCPU-minutes."]}}